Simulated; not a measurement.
{"material": "amorphous SiO₂/largely crystalline HfO₂ with an oxide layer of 75% P and 25% Zr", "family": "dipole layers between amorphous silica and largely crystalline hafnia", "design": {"dopant": "Zr", "codopant": "P", "share": 75}, "added_cations_1e14_per_cm2": {"P": 5.44, "Zr": 1.81}, "method": "Learned potentials made this structure. NEP89 quenched the two films, and PET-MAD relaxed them, and then, with every mass set to 25 u, melted the middle of the stack at 5000 K, held it at 3200 K for 4.5 ps, cooled it to 1400 K in 9 ps and then to 100 K, and relaxed it. r²SCAN at 500 eV (PAW, Γ point, dipole correction) then relaxed it for up to 12 steps, towards 0.12 eV/Å. Atoms tagged 0 stayed where the potentials put them, and those tagged 2 moved as one body. The undoped stacks' and crystalline oxides' values were calculated beforehand in the DFT code, with the same PAW files. A threshold shift is the vacuum step of a blank, which is the same stack with a layer of HfO₂, less this stack's. In trials with P alone, no chain of bonds joined the silica to the hafnia in 3 of 16 cells. The shift of such a cell is that of two separate faces with the oxide between them, and not of a bonded gate stack.", "check_against_measurements": "This method missed its check: for six elements, differences between mean shifts were 0.32 V off, where 0.25 was allowed and predicting no change gives 0.44. That supports a large change's direction, and not its size. The other quantities are unchecked. No measured shift was compared for P. No measured shift was compared for Zr.", "limits": "There is no silicon channel, gate metal or fixed charge, and the layer was put at the interface by hand. The potentials have no explicit long-range electrostatics. PET-MAD's energies favour large dipoles more than r²SCAN's do, so it probably exaggerates differences between layers. The slab's free faces can set its gap. The melt's height is fixed by an assumed volume for each oxide, which the added thickness mostly repeats.", "note": "This is one small glass. Its step scatters from glass to glass by 0.6 to 1.2 V, depending on the layer, so only the mean of many is a prediction. A state's shares are as the DFT code divides it among the atoms, and another division would give other shares.", "zero_of_the_shifts": "The blank only adds HfO₂ to HfO₂, which should shift nothing, yet its vacuum step lies 0.26 ± 0.05 V from that of the stack with no layer, for an unknown cause. So the zero of these shifts is unsure by about that much, and those from the blank were mostly more negative than the measured ones.", "threshold_shift_of_all_cells_V": {"mean": -0.471, "standard_error": 0.108, "cells": 128, "mean_from_the_stack_with_no_layer": -0.206}, "r2SCAN": {"vacuum_step_hafnia_less_silica_eV": -2.249, "slab_gap_eV": 2.647, "highest_filled_state_shares": {"Si": 0.07, "O": 0.93, "Hf": 0.0, "Zr": 0.0, "P": 0.0}, "lowest_empty_state_shares": {"Si": 0.0, "O": 0.39, "Hf": 0.6, "Zr": 0.0, "P": 0.0}, "threshold_shift_V": 0.167, "largest_force_left_eV_per_angstrom": 0.067, "dopants": {"P": {"effective_coordination_number": 3.93, "oxygen_bond_angstrom": 1.537, "share_of_its_oxygens_on_Si": 0.42, "share_of_its_oxygens_on_Hf": 0.38}, "Zr": {"effective_coordination_number": 4.73, "oxygen_bond_angstrom": 2.044, "share_of_its_oxygens_on_Si": 0.4, "share_of_its_oxygens_on_Hf": 0.2}}, "Si_O_Si_bridges": 40, "oxygens_on_one_Si": 16, "O_O_bonds": 0}, "structure_from_the_learned_potentials": {"cell_angstrom": [10.5, 10.5, 30.0], "elements": "Si Si Si O O Si O Si O O O O O Si O Si O Si O O O Si O O Si O O O O O Si Si Si O Si Si O Si O O O O Si O Si O O O O O Si Si O O O Si Si O O O Si O O Si O O O O O O O O Hf O O O Hf O O O O O O O O O O O Hf Hf O O O O Hf O Hf Hf Hf Hf Hf O O O O Hf O Hf O Hf Hf O O O O Hf O O Hf O Hf Hf Hf O O Hf Hf O Hf Hf O O O O Hf O O O O O O O O O Zr Zr O O O P O O P O P O O O O O O O O O P P O P O O O", "tags": "100000100111101010100010000011111100110000011010001111111110111101101000122212212212222111111221112121211212122211211122211221112212212111221221111111111111111111111111111", "positions_angstrom": [[3.473, 6.833, 11.833], [4.351, 6.326, 8.771], [2.448, 8.462, 7.922], [2.838, 4.144, 6.082], [7.627, 9.33, 5.224], [5.653, 1.527, 7.672], [4.995, 0.99, 9.031], [7.677, 0.293, 5.919], [6.146, 0.677, 6.352], [0.129, 6.866, 10.548], [8.023, 9.56, 10.494], [3.849, 6.582, 10.3], [3.714, 8.236, 12.6], [7.079, 5.138, 6.025], [7.833, 4.035, 14.065], [1.261, 4.443, 6.332], [1.04, 2.548, 10.27], [0.442, 7.311, 6.273], [4.381, 9.731, 10.762], [1.574, 8.473, 6.539], [0.241, 3.421, 5.531], [9.214, 2.897, 5.847], [5.532, 7.398, 14.408], [8.537, 1.519, 5.188], [8.112, 7.9, 5.854], [5.745, 7.101, 8.613], [7.882, 7.853, 7.475], [10.353, 6.924, 7.724], [9.788, 4.695, 9.542], [8.873, 0.714, 12.249], [9.821, 6.316, 9.202], [0.918, 10.274, 9.28], [4.596, 6.104, 14.232], [1.607, 4.904, 10.54], [7.291, 6.694, 8.464], [4.309, 4.074, 6.761], [4.65, 0.285, 13.133], [4.291, 1.873, 13.212], [3.362, 9.729, 8.27], [4.557, 2.524, 7.073], [8.149, 4.062, 5.463], [8.451, 0.153, 7.337], [8.473, 1.536, 8.205], [10.494, 10.284, 10.659], [3.835, 0.05, 9.522], [7.405, 5.312, 7.616], [1.418, 8.702, 9.183], [3.285, 7.091, 7.836], [7.002, 2.208, 8.275], [9.685, 7.836, 5.42], [3.707, 9.803, 12.237], [6.808, 7.843, 15.277], [8.309, 6.687, 9.672], [10.28, 8.447, 21.063], [5.416, 4.863, 14.777], [6.332, 3.611, 14.343], [1.861, 1.515, 11.478], [0.429, 0.522, 8.044], [0.461, 9.556, 18.86], [4.376, 4.826, 8.195], [10.071, 0.907, 13.382], [4.324, 5.768, 12.679], [10.328, 9.988, 14.112], [0.727, 3.906, 9.49], [0.984, 4.418, 7.952], [2.351, 0.668, 9.953], [0.697, 1.795, 12.617], [9.368, 2.627, 7.445], [5.626, 2.791, 13.122], [7.318, 6.586, 5.29], [1.026, 5.926, 5.694], [5.529, 4.662, 5.835], [1.188, 9.979, 20.785], [3.808, 6.433, 22.989], [6.296, 1.187, 24.748], [3.809, 9.933, 22.991], [7.371, 10.258, 17.4], [6.338, 6.434, 22.792], [1.091, 6.429, 22.813], [4.921, 0.853, 21.061], [6.295, 4.685, 24.746], [3.496, 1.18, 24.809], [6.018, 7.664, 18.471], [8.736, 8.181, 24.812], [1.05, 4.68, 24.769], [6.296, 8.19, 24.742], [9.065, 2.926, 22.997], [7.47, 4.744, 20.934], [8.388, 3.063, 20.929], [4.151, 8.431, 19.174], [4.691, 5.277, 21.141], [3.832, 3.712, 16.631], [6.936, 6.575, 16.406], [6.338, 9.94, 22.788], [2.347, 6.431, 24.392], [8.126, 10.045, 19.263], [2.937, 6.322, 21.009], [0.905, 2.926, 20.396], [10.183, 1.178, 23.292], [6.63, 10.137, 20.733], [7.588, 9.932, 24.376], [2.848, 9.888, 18.234], [1.092, 9.932, 22.811], [1.855, 5.633, 16.928], [4.103, 3.156, 19.232], [2.347, 2.929, 24.392], [10.111, 4.229, 21.234], [10.18, 4.678, 23.294], [4.51, 1.341, 17.142], [7.588, 6.431, 24.379], [2.347, 9.931, 24.393], [9.065, 9.929, 22.995], [2.074, 4.716, 20.347], [3.511, 6.516, 19.019], [6.34, 2.93, 22.789], [2.914, 4.483, 18.333], [5.51, 10.13, 18.909], [9.52, 2.732, 19.256], [7.588, 2.928, 24.378], [3.496, 8.181, 24.808], [4.927, 4.683, 23.273], [10.029, 2.395, 17.353], [6.397, 6.294, 20.641], [1.092, 2.925, 22.81], [3.811, 2.932, 22.993], [9.09, 8.358, 19.43], [4.049, 1.26, 19.292], [8.938, 8.953, 17.088], [4.926, 8.184, 23.27], [4.928, 1.183, 23.272], [0.976, 0.838, 17.185], [1.051, 8.182, 24.769], [8.734, 4.678, 24.81], [2.242, 1.163, 20.191], [10.181, 8.181, 23.294], [10.434, 1.181, 21.209], [9.693, 1.977, 14.542], [6.001, 2.652, 15.685], [1.052, 1.182, 24.769], [8.738, 1.177, 24.811], [3.743, 2.07, 14.785], [9.066, 6.43, 23.0], [3.494, 4.682, 24.807], [7.57, 8.08, 20.743], [9.845, 3.94, 14.315], [9.993, 8.503, 15.35], [8.351, 1.363, 17.035], [10.366, 5.131, 12.46], [1.884, 6.625, 12.223], [6.884, 6.475, 17.927], [7.541, 1.305, 20.995], [2.249, 10.471, 12.226], [4.495, 2.449, 16.115], [8.814, 1.39, 9.815], [1.381, 9.946, 17.639], [8.252, 7.838, 14.583], [3.145, 6.348, 14.963], [9.745, 3.988, 16.268], [6.444, 9.244, 15.966], [8.306, 6.669, 18.537], [3.233, 2.302, 12.043], [2.537, 8.41, 20.545], [4.977, 8.057, 21.01], [6.272, 5.261, 18.564], [1.741, 5.787, 15.424], [0.789, 5.822, 11.495], [1.406, 4.508, 14.675], [8.947, 0.148, 10.771], [0.627, 6.805, 15.066], [1.341, 3.224, 18.385], [1.243, 8.904, 16.567]]}, "structure_after_r2SCAN": {"cell_angstrom": [10.5, 10.5, 30.0], "elements": "Si Si Si O O Si O Si O O O O O Si O Si O Si O O O Si O O Si O O O O O Si Si Si O Si Si O Si O O O O Si O Si O O O O O Si Si O O O Si Si O O O Si O O Si O O O O O O O O Hf O O O Hf O O O O O O O O O O O Hf Hf O O O O Hf O Hf Hf Hf Hf Hf O O O O Hf O Hf O Hf Hf O O O O Hf O O Hf O Hf Hf Hf O O Hf Hf O Hf Hf O O O O Hf O O O O O O O O O Zr Zr O O O P O O P O P O O O O O O O O O P P O P O O O", "tags": "100000100111101010100010000011111100110000011010001111111110111101101000122212212212222111111221112121211212122211211122211221112212212111221221111111111111111111111111111", "positions_angstrom": [[3.581, 6.93, 11.824], [4.351, 6.326, 8.771], [2.448, 8.462, 7.922], [2.838, 4.144, 6.082], [7.627, 9.33, 5.224], [5.653, 1.527, 7.672], [5.006, 0.99, 9.031], [7.677, 0.293, 5.919], [6.146, 0.677, 6.352], [0.159, 6.923, 10.541], [8.053, 9.682, 10.833], [3.865, 6.668, 10.28], [3.803, 8.31, 12.641], [7.079, 5.138, 6.025], [8.191, 3.894, 13.906], [1.261, 4.443, 6.332], [1.142, 2.628, 10.297], [0.442, 7.311, 6.273], [4.401, 9.725, 10.737], [1.574, 8.473, 6.539], [0.241, 3.421, 5.531], [9.214, 2.897, 5.847], [5.88, 7.465, 14.211], [8.537, 1.519, 5.188], [8.112, 7.9, 5.854], [5.745, 7.101, 8.613], [7.882, 7.853, 7.475], [10.353, 6.924, 7.724], [9.834, 4.728, 9.588], [9.074, 0.968, 12.337], [9.833, 6.344, 9.21], [0.924, 10.306, 9.315], [4.938, 6.164, 14.097], [1.696, 5.003, 10.471], [7.291, 6.694, 8.464], [4.309, 4.074, 6.761], [4.809, 0.352, 13.063], [4.51, 1.952, 13.088], [3.362, 9.729, 8.27], [4.557, 2.524, 7.073], [8.149, 4.062, 5.463], [8.451, 0.153, 7.337], [8.473, 1.536, 8.205], [10.54, 10.358, 10.723], [3.845, 0.052, 9.51], [7.405, 5.312, 7.616], [1.422, 8.736, 9.188], [3.285, 7.091, 7.836], [7.002, 2.208, 8.275], [9.685, 7.836, 5.42], [3.809, 9.868, 12.241], [7.159, 7.908, 15.083], [8.318, 6.709, 9.669], [10.62, 8.562, 20.922], [5.827, 4.929, 14.543], [6.653, 3.605, 14.154], [2.007, 1.616, 11.463], [0.396, 0.555, 8.1], [0.796, 9.638, 18.722], [4.376, 4.826, 8.195], [10.326, 1.012, 13.431], [4.484, 5.847, 12.586], [10.594, 10.044, 14.028], [0.779, 3.961, 9.5], [0.984, 4.418, 7.952], [2.379, 0.693, 9.954], [0.906, 1.974, 12.667], [9.368, 2.627, 7.445], [5.881, 2.81, 12.955], [7.318, 6.586, 5.29], [1.026, 5.926, 5.694], [5.529, 4.662, 5.835], [1.52, 10.099, 20.636], [4.159, 6.541, 22.841], [6.646, 1.295, 24.6], [4.159, 10.041, 22.843], [7.676, 10.311, 17.268], [6.688, 6.542, 22.643], [1.441, 6.537, 22.664], [5.275, 0.96, 20.917], [6.645, 4.793, 24.598], [3.846, 1.288, 24.661], [6.334, 7.873, 18.216], [9.086, 8.289, 24.664], [1.4, 4.788, 24.62], [6.646, 8.298, 24.593], [9.415, 3.034, 22.849], [7.802, 4.811, 20.768], [8.757, 3.143, 20.767], [4.486, 8.564, 19.032], [5.037, 5.39, 20.999], [4.196, 3.877, 16.488], [7.237, 6.658, 16.242], [6.688, 10.048, 22.639], [2.698, 6.539, 24.244], [8.467, 10.101, 19.122], [3.287, 6.442, 20.865], [1.251, 3.038, 20.203], [10.533, 1.286, 23.144], [6.986, 10.239, 20.589], [7.939, 10.04, 24.228], [3.176, 9.99, 18.094], [1.442, 10.04, 22.663], [2.162, 5.744, 16.84], [4.472, 3.281, 19.095], [2.697, 3.037, 24.243], [10.46, 4.33, 21.079], [10.53, 4.786, 23.146], [4.718, 1.466, 16.99], [7.938, 6.539, 24.23], [2.697, 10.039, 24.244], [9.415, 10.037, 22.847], [2.423, 4.835, 20.198], [3.858, 6.655, 18.881], [6.69, 3.038, 22.641], [3.269, 4.605, 18.199], [5.868, 10.286, 18.745], [9.879, 2.821, 19.087], [7.938, 3.036, 24.23], [3.846, 8.289, 24.66], [5.277, 4.791, 23.124], [10.332, 2.481, 17.148], [6.765, 6.382, 20.498], [1.443, 3.033, 22.662], [4.161, 3.04, 22.845], [9.433, 8.429, 19.277], [4.391, 1.397, 19.15], [9.275, 8.986, 16.977], [5.276, 8.292, 23.122], [5.278, 1.291, 23.124], [1.295, 0.936, 17.067], [1.402, 8.29, 24.621], [9.084, 4.786, 24.662], [2.584, 1.282, 20.039], [10.531, 8.289, 23.146], [10.777, 1.301, 21.062], [10.111, 2.0, 14.719], [6.274, 2.697, 15.52], [1.402, 1.29, 24.621], [9.088, 1.285, 24.662], [3.978, 2.231, 14.653], [9.416, 6.538, 22.852], [3.845, 4.79, 24.659], [7.914, 8.162, 20.605], [10.196, 3.966, 14.218], [10.323, 8.535, 15.249], [8.632, 1.437, 16.971], [10.534, 5.196, 12.439], [1.987, 6.724, 12.176], [7.153, 6.623, 17.762], [7.928, 1.375, 20.9], [2.371, 10.587, 12.254], [4.77, 2.574, 15.965], [8.812, 1.408, 9.836], [1.709, 10.045, 17.502], [8.624, 7.841, 14.437], [3.542, 6.401, 14.937], [10.062, 4.15, 16.153], [6.848, 9.338, 15.743], [8.558, 6.752, 18.418], [3.428, 2.372, 11.937], [2.886, 8.538, 20.43], [5.333, 8.173, 20.851], [6.482, 5.449, 18.418], [2.102, 5.87, 15.327], [0.904, 5.913, 11.448], [1.77, 4.591, 14.577], [9.012, 0.273, 10.902], [1.018, 6.9, 14.938], [1.709, 3.33, 18.214], [1.581, 9.01, 16.425]]}, "run_times": ["melt and quench of 2 cells with the learned potential PET-MAD, 64 runs (171 atoms): 2,041 to 5,690 s each on 4 vCPUs (AMD EPYC, Intel Xeon).", "r²SCAN relaxation, 128 runs (171 atoms): 149 to 889 s each on 16 vCPUs (AMD EPYC, Intel Xeon).", "HSE06 single point, 4 runs (171 atoms): 454 to 640 s each on 16 vCPUs (AMD EPYC, Intel Xeon)."]}